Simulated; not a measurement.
{"formula": "LaY3Se4", "space_group": "P6_3/mmc", "property": "electric field gradients and quadrupole couplings", "method": {"name": "r²SCAN+rVV10", "program": "dft", "known_error": "In our tests on 74 crystals, 83 quadrupole couplings of various elements lay typically 10% from the measured ones, and within 25% four times in five, though small ones can be far off."}, "notes": ["The gradients are for atoms at rest. Vzz is the tensor's principal value of largest size. A coupling is the size of eQVzz/h, for the isotope's tabulated quadrupole moment Q (Stone, IAEA, INDC(NDS)-0833, 2021). A site's number counts its element's sites in the structure's order."], "caution": "Some of these results are doubtful; see the notes after them.", "structure": {"cell": {"a": 4.081, "c": 27.47}, "sites": [["La", "2c", "1/3", "2/3", 0.25], ["Y", "2a", 0, 0, 0], ["Y", "4f", "1/3", "2/3", 0.6201], ["Se", "4e", 0, 0, 0.1793], ["Se", "4f", "1/3", "2/3", 0.06]], "relaxed_in": "r²SCAN+rVV10", "starting_structure": "a calculated one from the Alexandria database"}, "values": {"sites": {"La": {"Vzz_1e21_V_per_m2": -0.72, "asymmetry": 0.0, "Vzz_axis": "along c", "isotope": "139La", "quadrupole_coupling_size_MHz": 3.57, "highest_NQR_line_MHz": 0.764}, "Y1": {"Vzz_1e21_V_per_m2": 0.11, "asymmetry": 0.0}, "Y2": {"Vzz_1e21_V_per_m2": -0.01}, "Se1": {"Vzz_1e21_V_per_m2": -0.29, "asymmetry": 0.0}, "Se2": {"Vzz_1e21_V_per_m2": -0.64, "asymmetry": 0.0}}}, "ground_state": {"method": "r²SCAN+rVV10", "program": "dft", "energy_above_hull_meV_per_atom": 8, "magnetic_order": "none"}, "notes_on_the_results": {"notes": ["At Y1, Y2, Se1 and Se2, a coarser mesh of k-points may change the gradient by up to a quarter, or by 0.04 × 10²¹ V/m² where it is small.", "At Y2 the asymmetry comes out as 0.00. Only Vzz is given as a value, and it shows only that the gradient is near zero, since in a metal so small a one may be mostly the k-mesh's noise."]}, "run_times": {"this_property": ["r²SCAN+rVV10 single point with electric field gradients, 2 runs (16 atoms): 15 s (288 k-points) and 22 s (768 k-points) on 16 vCPUs (AMD EPYC)."]}}